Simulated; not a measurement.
{"formula": "Sc3Au2Al", "space_group": "P4/mmm", "property": "relaxed structure and formation energy", "method": {"name": "r²SCAN", "program": "our DFT code", "known_error": "On alloys and other crystals with few anions or none in our tests, it missed measured formation enthalpies by 0.05 eV per atom and volumes by 1.5% on average. Its competing phases and elements may have used any of our builds. Put on one zero, their energies agreed within 0.13 meV per atom in nine of ten, but about one magnetic run in fifty ended in another state."}, "notes": ["A learned potential took the relaxation's first steps, and DFT finished it. No distortion of lower symmetry was looked for, except any that an order of spins or orbitals brings, so the crystal may be unstable against one.", "The values with spin–orbit coupling rest on a further run, with no atom moved. All the others leave it out. In our tests on six compounds, our DFT code and VASP differed by 0.01 eV per atom on average in the coupling's effect on the formation energy.", "The hull is built from a list of measured and predicted phases of these elements, in the same method. Most of those were relaxed by a learned potential and then loosely by DFT, which in a few left the potential's cell as it was.", "In our tests the cohesive energies of 22 transition metals missed by 0.4 eV per atom on average, and a compound carries its elements' errors in proportion.", "The states at the Fermi level are averaged over about 0.1 eV.", "A label such as Sc1 counts that element's sites, in the structure's order.", "The formation energy is relative to hcp Sc (ferromagnetic in r²SCAN, unlike the real metal; the moments lower that metal by about 40 meV per Sc atom), fcc Au and fcc Al.", "Our list of phases has no other structure of this formula, so none was compared."], "structure": {"cell": {"a": 3.382, "c": 10.178}, "sites": [["Sc", "1a", 0, 0, 0], ["Sc", "2g", 0, 0, 0.3314], ["Au", "2h", 0.5, 0.5, 0.1766], ["Al", "1d", 0.5, 0.5, 0.5]], "relaxed_in": "r²SCAN", "before_relaxation": {"source": "a calculated one from the Alexandria database", "space_group": "P4/mmm", "cell": {"a": 3.398, "c": 10.227}, "sites": [["Sc", "1a", 0, 0, 0], ["Sc", "2g", 0, 0, 0.3322], ["Au", "2h", 0.5, 0.5, 0.1749], ["Al", "1d", 0.5, 0.5, 0.5]]}}, "values": {"formation_energy_eV_per_atom": -0.73, "energy_above_hull_meV_per_atom": 39, "cohesive_energy_eV_per_atom": 4.48, "band_gap_eV": 0.0, "states_at_fermi_level_per_eV_per_atom": 0.51, "unenhanced_sommerfeld_coefficient_mJ_per_K2_per_mol_of_atoms": 1.2, "density_g_per_cm3": 7.93, "volume_Å3_per_atom": 19.4, "magnetic_order": "none", "formation_energy_with_spin_orbit_eV_per_atom": -0.752, "band_gap_with_spin_orbit_eV": 0.0, "states_at_fermi_level_with_spin_orbit_per_eV_per_atom": 0.51, "dimensions_of_bonding": 3, "is_polar": false, "nearest_neighbours_Å": {"Sc–Au": 2.86, "Sc–Al": 2.94}, "neighbours": {"Sc1": "8 Au at 2.99 Å and 6 Sc (2 at 3.37 and 4 at 3.38 Å)", "Sc2": "4 Au at 2.86 Å, 4 Al at 2.94 Å and 6 Sc (1 at 3.37, 4 at 3.38 and 1 at 3.43 Å)", "Au": "8 Sc (4 at 2.86 and 4 at 2.99 Å), 1 Al at 3.29 Å and 4 Au at 3.38 Å", "Al": "8 Sc at 2.94 Å and 2 Au at 3.29 Å"}, "shortest_distances_of_other_pairs_Å": {"Al–Al": 3.38}, "lowest_mixture_of_other_formulas": [{"formula": "Sc2Au", "space_group": "Pnma", "share_of_atoms": 0.5, "formation_energy_eV_per_atom": -0.715, "structure_is_from": "the Materials Project"}, {"formula": "ScAuAl", "space_group": "P-62c", "share_of_atoms": 0.5, "formation_energy_eV_per_atom": -0.824, "structure_is_from": "the Materials Project"}], "energy_above_that_mixture_meV_per_atom": 39}, "notes_on_the_results": {"notes": ["The relaxed crystal is itself among the listed phases, one from Alexandria.", "No lower state came from starting with parallel or opposed spins."]}, "run_times": {"relaxation_and_ground_state": ["The learned potential PET-MAD, first guess at the structure, which DFT may not use (6 atoms): 11 s on 4 vCPUs (Intel Xeon).", "Our DFT code, r²SCAN single point, 12 runs: from 7 s (6 atoms, 288 k-points, light settings) to 19 s (12 atoms, 144 k-points, spin-polarised, light settings) on 4 vCPUs (AMD EPYC), summing to 2.6 min.", "Our DFT code, r²SCAN relaxation (6 atoms, 324 k-points, 5 steps): 15 s on 4 vCPUs (AMD EPYC).", "Our DFT code, r²SCAN single point with band energies (6 atoms, 384 k-points, bands at 196 k-points): 13 s on 4 vCPUs (AMD EPYC).", "Our DFT code, r²SCAN single point with density of states (6 atoms, 144 k-points, 1,152-point k-mesh for the density of states): 12 s on 4 vCPUs (AMD EPYC).", "Our DFT code, r²SCAN+SOC single point with density of states (6 atoms, 144 k-points, 1,152-point k-mesh for the density of states): 11 s on 16 vCPUs (AMD EPYC).", "Together these used 17 vCPU-minutes."]}}